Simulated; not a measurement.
{"formula": "CuCrP2S6", "space_group": "P2_1/c", "property": "magnetic ordering temperature, exchange couplings and magnons", "method": {"name": "r²SCAN+rVV10 fit to collinear orders' energies, with a classical Monte Carlo", "program": "The DFT code and UppASD 6.0.2", "known_error": "On insulators in our tests, it came within a quarter of the measured ordering temperature for 8 of 17, and was mostly too high."}, "notes": ["These values belong to the calculated collinear order, which may well not be the real one, and another order would have others.", "The couplings are from the energies of collinear orders, with the relaxed crystal held. 17 runs were made, in cells of up to 80 atoms. The k-meshes have 8 to 16 points.", "The magnons are from linear spin-wave theory without anisotropy.", "The Curie–Weiss temperature is much rougher than an ordering temperature, and can have the wrong sign where couplings compete.", "A coupling's neighbours are the number of such pairs that an atom of its first site has, on average.", "With the same couplings, quantum spins S would have mean-field and Curie–Weiss temperatures (S + 1)/S times as large as these classical ones.", "For Cr, Mn, Fe and Ni, r²SCAN's couplings are about 1.2 to 2.2 times too strong (judging by Alaei et al., arXiv:2504.15764). Classical spins order too low, which partly hides that in the temperature.", "The remaining notes are on the crystal's structure and ground state.", "A measured crystal that otherwise matches it is reported with a distortion to a lower symmetry, which the calculated one lacks.", "Without a U, the gap in r²SCAN+rVV10 of a compound with moments on an open d shell can be several times too narrow.", "r²SCAN+rVV10 can choose the wrong magnetic order, or give one to a crystal that really has none."], "caution": "The crystal's structure or ground state is in some doubt; see the notes after the results.", "values": {"neel_temperature_K": 30, "mean_field_temperature_K": 48, "curie_weiss_temperature_K": 45, "model_keeps_the_order": true, "magnon_bandwidth_meV": 12, "fastest_magnon_speed_km_per_s": 1.0, "slowest_magnon_speed_km_per_s": 0.28, "mean_spins_with_what_they_induce_μB": {"Cr": 3.0}, "chief_couplings": [{"pair": "Cr–Cr", "distance_Å": 5.93, "neighbours": 4, "spins": "parallel", "J_meV": 2.13}, {"pair": "Cr–Cr", "distance_Å": 5.95, "neighbours": 2, "spins": "parallel", "J_meV": 1.72}, {"pair": "Cr–Cr", "distance_Å": 6.74, "neighbours": 1, "spins": "opposed", "J_meV": 0.14}, {"pair": "Cr–Cr", "distance_Å": 6.77, "neighbours": 1, "spins": "opposed", "J_meV": -0.15}, {"pair": "Cr–Cr", "distance_Å": 7.53, "neighbours": 2, "spins": "opposed", "J_meV": -0.13}, {"pair": "Cr–Cr", "distance_Å": 8.25, "neighbours": 1, "spins": "opposed", "J_meV": 0.06}, {"pair": "Cr–Cr", "distance_Å": 8.31, "neighbours": 2, "spins": "opposed", "J_meV": -0.09}, {"pair": "Cr–Cr", "distance_Å": 8.31, "neighbours": 1, "spins": "opposed", "J_meV": -0.04}]}, "measured": ["Measured on Cr0.5Cu0.5PS3 (alloy, C2/c): Curie-Weiss temperature 31.5 K.", "Measured: Néel temperature 32 K (for Cr, of the Cr moments)."], "structure": {"cell": {"a": 5.935, "b": 10.295, "c": 13.448, "beta": 106.64}, "sites": [["Cu", "4e", 0.1789, 0.2481, 0.1393], ["Cr", "4e", 0.2514, 0.5851, 0.7492], ["P", "4e", 0.2057, 0.5858, 0.1677], ["P", "4e", 0.3115, 0.5786, 0.3359], ["S", "4e", 0.0034, 0.5604, 0.3777], ["S", "4e", 0.0225, 0.5711, 0.8745], ["S", "4e", 0.0228, 0.7477, 0.6298], ["S", "4e", 0.4667, 0.7419, 0.8802], ["S", "4e", 0.4856, 0.5807, 0.6267], ["S", "4e", 0.4903, 0.0719, 0.3695]], "relaxed_in": "r²SCAN+rVV10", "starting_structure": "a measured one from the Crystallography Open Database"}, "ground_state": {"method": "r²SCAN+rVV10", "program": "dft", "energy_above_hull_meV_per_atom": 0, "magnetic_order": "antiferromagnetic", "kind_of_order_is_decided_in_this_method": false}, "notes_on_the_results": {"notes": ["They are fitted to E = −Σ J e·e over pairs of unit vectors, so a positive J favours parallel spins. There are 9 couplings, out to 8.3 Å, which take in those of longer bonds. The fit misses the energies by 0.02 meV per spin, where those energies span 8.8 meV per spin.", "All of one atom's couplings add up to: Cr +12.4 meV. In such a sum each counts as positive where it favours this order. In the model, parallel spins lie 0.43 meV per spin above this order, with the structure held.", "In the model this order is stable against every small turn, so no spiral, canting or other order lies lower.", "The remaining notes are on the crystal's structure and ground state.", "The crystal's relaxation began in space group Pc with 40 atoms in the primitive cell, and ended within 0.03 Å of the higher symmetry of space group P2_1/c.", "The magnetic order is undecided, since the lowest states are too close to rank with confidence.", "The gap depends on the order: in r²SCAN+rVV10 and on the same k-points, another state, with a net moment of 3.0 μB per formula unit, has a gap that is 0.08 eV narrower."]}, "run_times": {"this_property": ["r²SCAN+rVV10 single point, 17 runs (spin-polarised): from 15 s (40 atoms, 16 k-points) to 50 s (80 atoms, 8 k-points) on 16 vCPUs (AMD EPYC), summing to 9.3 min.", "UppASD, classical Heisenberg Monte Carlo temperature scan with the model's ground state and spin waves (4 spins and 28 couplings per cell, supercells of some thousands of spins): 27 s on 16 vCPUs (AMD EPYC).", "Together these used 2.6 vCPU-hours."]}}